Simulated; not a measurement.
{"formula": "CsAgSiF6", "space_group": "P312", "property": "effective masses", "method": {"name": "r²SCAN without spin–orbit coupling or phonons, as the bare bands' conductivity masses, averaged over each edge's carriers at 300 K", "program": "The DFT code and BoltzTraP2 26.3.1", "known_error": "We have no test on bands as narrow as its holes', whose masses depend strongly on the functional, and whose real carriers often hop as small polarons, while in our tests the electrons' masses of 12 semiconductors were 8% off HSE06's."}, "notes": ["A carrier's mass is the harmonic mean over directions.", "The distance to the next band is the least at one k-point, among the states within 0.1 eV of the edge.", "Spin–orbit coupling splits a degenerate valence top, and can make the holes' density-of-states mass lighter.", "Values are capped at 50 mₑ. A heavier mass is only rough, and the interpolation's noise can make it far too light.", "Coordinates of k are in the reciprocal axes of the conventional cell.", "The remaining notes are on the crystal's structure and ground state.", "r²SCAN puts Cu's and Ag's filled d levels too high, so such a compound's gap is typically 1 to 2 eV too narrow, and can close."], "caution": "Some of these results are doubtful; see the notes after them.", "structure": {"cell": {"a": 5.805, "c": 5.875}, "sites": [["Cs", "1a", 0, 0, 0], ["Ag", "1d", "1/3", "2/3", 0.5], ["Si", "1f", "2/3", "1/3", 0.5], ["F", "6l", 0.4298, 0.0923, 0.6669]], "relaxed_in": "r²SCAN", "starting_structure": "a calculated one from the Alexandria database"}, "values": {"electron_mass_mₑ": 0.7, "electron_masses_by_direction_mₑ": {"in the ab plane": 0.66, "along c": 0.8}, "electron_density_of_states_mass_mₑ": 0.69, "effective_density_of_conduction_states_at_300_K_per_cm3": 1.4e+19, "conduction_bottom_at": "Γ", "distance_to_the_next_conduction_band_eV": 3.12, "hole_mass_mₑ": 29, "hole_masses_by_direction_mₑ": {"in the ab plane": 20, "along c": "over 50"}, "hole_density_of_states_mass_mₑ": 30, "effective_density_of_valence_states_at_300_K_per_cm3": 4.2e+21, "valence_top_at": "Γ", "distance_to_the_next_valence_band_eV": 0.0}, "ground_state": {"method": "r²SCAN", "program": "dft", "energy_above_hull_meV_per_atom": 27, "magnetic_order": "none"}, "notes_on_the_results": {"notes": ["Holes, whose edge lies at Γ: 19.5 mₑ in the ab plane and 3800 along c, with a harmonic mean of 29.2. Their density-of-states mass, with all bands and valleys, is 30.2 mₑ. Two bands meet at the edge, to within 5 meV.", "With spin–orbit coupling the valence top is at a point near k = (0, 0, 0.25), so the holes' masses may differ from these.", "The remaining notes are on the crystal's structure and ground state.", "The crystal's relaxation began in space group C2 with 9 atoms in the primitive cell, and ended within 0.03 Å of the higher symmetry of space group P312."]}, "run_times": {"this_property": ["r²SCAN single point with band energies, 2 runs (9 atoms, 60 k-points): 15 s (bands at 1 k-point) and 24 s (bands at 90 k-points) on 4 vCPUs (Intel Xeon).", "r²SCAN single point with band energies, 4 runs (9 atoms, 60 k-points): from 9 s (bands at 154 k-points) to 23 s (bands at 320 k-points) on 16 vCPUs, summing to 70 s.", "BoltzTraP2, band interpolation and Boltzmann transport (9 atoms, 3 bands, 374 irreducible k-points): 5 s on 4 vCPUs (AMD EPYC).", "Together these used 22 vCPU-minutes."]}}